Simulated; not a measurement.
{"material": "ZrO2 with Sc on 12.5% of the cation sites and compensating vacancies on 3.12% of the O sites, stress-free", "wanted": "its permittivity, stiffness and piezoelectric constants", "series": ["Fluorite oxides with 4 Sc on cation sites and 2 anion vacancies, in a cell of 32 formula units, stress-free: the host changes", "ZrO2 with 4 X on cation sites and 2 anion vacancies, in a cell of 32 formula units, stress-free: the element X changes", "ZrO2 with 2n Sc on cation sites and n anion vacancies, in a cell of 32 formula units, stress-free: the number n changes"], "method": "Plane-wave PAW DFT in our DFT code, at 0 K, in a neutral periodic cell of 32 formula units, Zr28Sc4O62, with a smooth cutoff centred at 570 eV (510 in HSE06). Structures were searched with the learned potential PET-MAD, and relaxed on the forces of r²SCAN+rVV10. The cations are in one fixed quasi-random arrangement. Vacancies and guest anions are on the lowest sites that a search of each stress-free phase found. The search for the tetragonal phase leans against forms in which Hf and Zr lose their eighth bond, so such a form can lie lower. The cell's edges are relaxed and its angles held, but for the monoclinic one. Values in r²SCAN, PBEsol, LDA and HSE06 are each relaxed again in that functional, on its own lattice. Gaps are between the last filled and the first empty level on four k-points that include Γ, after a search for lower electronic states. Optical permittivities and Born charges are by perturbation theory, on k-points that our DFT code refines. The ions' harmonic response, the stiffness and the Berry phases are by finite differences on the k-point (¼, ¼, ¼), and in HSE06 on those four points.", "definitions": "Permittivities are relative and at fixed strain, stiffnesses are at fixed field, and piezoelectric constants are the proper ones. All are those of one domain, with no part from moving walls, hopping defects or a change of phase. Axes 1, 2 and 3 are x, y and z, which lie along or near each cell's a, b and c. In the polar phase a is the long axis, and c points along the polarisation as counted from the fluorite structure. The tetragonal phase has a cell like the fluorite's, and its fourfold axis is that of its largest shift, which is usually a. d33f is along c, with the plane across it clamped. A mean is a third of the trace. The effective polar frequency is that at which one vibration with all the Born charges' strength would give the ions' part of the permittivity. The shifts are means along axis 3, for a field or a strain along it, and linearity is tested only there. Coordinations are Hoppe's effective ones.", "known_errors": ["Mean errors of r²SCAN+rVV10 against measurements at room temperature, with marks that were set beforehand: monoclinic and polar fluorites' static permittivity, 17% on 4 values (mark 25%); bulk yttria-stabilised zirconia's static permittivity, 21% on 4 values (mark 20%) and 44% on 1 change with doping, which misses; doped tetragonal and cubic films' static permittivity, 41% on 6 values (mark 25%), which misses; yttria-stabilised zirconia's optical permittivity, 9% on 1 value (mark 10%).", "For HfO2 and its alloys alone, the sizes were off by these amounts: static permittivity −31 to +145% (8 values).", "For ZrO2 and its alloys alone, the sizes were off by these amounts: static permittivity −11 to +27% (6 values); optical permittivity +9% (1 value).", "Laboratories differ by up to about half on these permittivities. Stiffnesses, piezoelectric constants, strained films and uncompensated vacancies weren't checked against measurements.", "Against denser k-meshes, in one or two doped cells, the semilocal permittivities, stiffnesses and e33 moved by 0.2% at most, and the shears' e by under 2%, but the one k-point splits tetragonal HfO2's two equal principal values by up to 6%.", "In 16 polar cells VASP, along our DFT code's patterns of shifts, differed on average by 2.9% in the ions' part of ε33, 3.7% in e33 and 0.6% in C33.", "In 3 doped hafnias, the standard deviation between two or three quasi-random arrangements was 0 to 2% in the monoclinic phase's mean static permittivity, 1 to 5% in the polar one's, 18 to 39% in the tetragonal one's and 7 to 43% in e33.", "In 5 doped zirconias, the standard deviation between two or three quasi-random arrangements was 0 to 1% in the monoclinic phase's mean static permittivity, 1 to 10% in the polar one's, 2 to 7% in the tetragonal one's and 3 to 32% in e33."], "doubts": ["Some of these results are doubtful; see the notes after them."], "phases": {"polar orthorhombic (Pca2₁)": {"mean_static_permittivity": {"r²SCAN+rVV10": 32.4, "r²SCAN": 30.2, "PBEsol": 33.2, "LDA": 38.8, "HSE06": 28.6}, "static_permittivity_11_22_33": {"r²SCAN+rVV10": [21.3, 27.2, 48.8], "r²SCAN": [21.6, 27.8, 41.4], "PBEsol": [22.7, 29.0, 47.8], "LDA": [22.5, 30.5, 63.5], "HSE06": [20.8, 26.6, 38.6]}, "mean_optical_permittivity": {"r²SCAN+rVV10": 4.94, "r²SCAN": 4.92, "PBEsol": 5.39, "LDA": 5.39, "HSE06": 4.57}, "e33_C_per_m2": {"r²SCAN+rVV10": -0.03, "r²SCAN": -0.4, "PBEsol": -0.19, "LDA": 0.48, "HSE06": -0.3}, "e31_C_per_m2": {"r²SCAN+rVV10": 1.83, "r²SCAN": 0.11, "PBEsol": 1.57, "LDA": 3.92, "HSE06": -0.01}, "e32_C_per_m2": {"r²SCAN+rVV10": -1.68, "r²SCAN": -1.56, "PBEsol": -1.45, "LDA": -1.09, "HSE06": -1.34}, "e15_C_per_m2": {"r²SCAN+rVV10": 0.11, "r²SCAN": -0.01, "PBEsol": 0.08, "LDA": 0.4, "HSE06": -0.03}, "e24_C_per_m2": {"r²SCAN+rVV10": 0.92, "r²SCAN": 0.78, "PBEsol": 0.92, "LDA": 1.24, "HSE06": 0.66}, "d33_pm_per_V": {"r²SCAN+rVV10": 0.8, "r²SCAN": 0.2, "PBEsol": 0.0, "LDA": -0.3, "HSE06": 0.4}, "d31_pm_per_V": {"r²SCAN+rVV10": 12.6, "r²SCAN": 2.7, "PBEsol": 10.9, "LDA": 19.1, "HSE06": 1.8}, "d32_pm_per_V": {"r²SCAN+rVV10": -9.2, "r²SCAN": -5.2, "PBEsol": -7.7, "LDA": -9.4, "HSE06": -4.1}, "d15_pm_per_V": {"r²SCAN+rVV10": 2.4, "r²SCAN": -0.1, "PBEsol": 2.0, "LDA": 8.4, "HSE06": -0.7}, "d24_pm_per_V": {"r²SCAN+rVV10": 17.8, "r²SCAN": 12.8, "PBEsol": 18.4, "LDA": 22.2, "HSE06": 10.3}, "d33f_pm_per_V": {"r²SCAN+rVV10": 0.3, "r²SCAN": -0.88, "PBEsol": -0.16, "LDA": 1.36, "HSE06": -0.61}, "C11_C22_C33_GPa": {"r²SCAN+rVV10": [299, 390, 398], "r²SCAN": [307, 381, 394], "PBEsol": [295, 374, 383], "LDA": [310, 418, 422], "HSE06": [304, 393, 403]}, "C23_C13_C12_GPa": {"r²SCAN+rVV10": [134, 97, 140], "r²SCAN": [129, 96, 126], "PBEsol": [130, 100, 134], "LDA": [145, 109, 144], "HSE06": [129, 90, 121]}, "C44_C55_C66_GPa": {"r²SCAN+rVV10": [60, 56, 82], "r²SCAN": [64, 53, 83], "PBEsol": [57, 54, 78], "LDA": [59, 51, 82], "HSE06": [67, 51, 83]}, "Hill_bulk_and_shear_moduli_GPa": {"r²SCAN+rVV10": [199, 81], "r²SCAN": [196, 83], "PBEsol": [194, 78], "LDA": [213, 82], "HSE06": [195, 85]}, "gap_eV": {"r²SCAN+rVV10": 4.06, "r²SCAN": 4.09, "PBEsol": 3.61, "LDA": 3.68, "HSE06": 5.25}, "lattice_constants_A": {"r²SCAN+rVV10": [5.232, 5.064, 5.102], "r²SCAN": [5.251, 5.074, 5.114], "PBEsol": [5.218, 5.053, 5.09], "LDA": [5.148, 5.025, 5.049], "HSE06": [5.234, 5.06, 5.099]}, "what_explains_them_in_r²SCAN+rVV10": {"volume_per_cation_site_A3": 33.79, "density_g_per_cm3": 5.722, "by_element": {"Sc": {"coordination": 6.2, "bond_A": 2.136, "bader_charge_e": 2.12, "mean_born_charge_e": 3.96, "shift_against_O_pm_per_MV_per_cm": 2.51, "shift_against_O_pm_per_percent_of_strain": -0.21}, "Zr": {"coordination": 6.6, "bond_A": 2.139, "bader_charge_e": 2.68, "mean_born_charge_e": 5.32, "shift_against_O_pm_per_MV_per_cm": 2.17, "shift_against_O_pm_per_percent_of_strain": -0.21}, "O": {"coordination": 3.4, "bond_A": 2.14, "bader_charge_e": -1.35, "mean_born_charge_e": -2.66}}, "largest_shear_stress_that_the_held_shape_leaves_GPa": 0.4, "anions'_mean_polar_shift_A": 0.211, "vacancies'_and_guest_anions'_sites": [{"what": "anion vacancy", "bonded_sites": ["Sc", "Zr", "Zr"], "nearest_dopant_A": 2.0, "nearest_vacancy_A": 5.8}, {"what": "anion vacancy", "bonded_sites": ["Sc", "Zr", "Zr"], "nearest_dopant_A": 2.2, "nearest_vacancy_A": 5.8}], "effective_polar_frequency_per_cm": 256, "ions'_part_of_the_permittivity_33": {"linear": 43.8, "between fields of ±1 MV/cm": 47.1}, "with_the_ions_clamped": {"e33_C_per_m2": 0.51, "C33_GPa": 433}, "ions'_part_of_e33_C_per_m2": {"linear": -0.54, "between strains of ±0.5%": -0.53}}}, "tetragonal (P4₂/nmc)": {"mean_static_permittivity": {"r²SCAN+rVV10": 38.4, "r²SCAN": 41.6, "PBEsol": 41.2, "LDA": 35.0, "HSE06": 35.3}, "static_permittivity's_principal_values": {"r²SCAN+rVV10": [21.1, 44.7, 49.5], "r²SCAN": [21.3, 44.9, 58.7], "PBEsol": [22.7, 46.4, 54.4], "LDA": [23.1, 40.2, 41.7], "HSE06": [21.8, 38.1, 45.9]}, "mean_optical_permittivity": {"r²SCAN+rVV10": 5.02, "r²SCAN": 4.99, "PBEsol": 5.48, "LDA": 5.5, "HSE06": 4.63}, "Hill_bulk_and_shear_moduli_GPa": {"r²SCAN+rVV10": [174, 70]}, "gap_eV": {"r²SCAN+rVV10": 4.45, "r²SCAN": 4.45, "PBEsol": 3.88, "LDA": 3.85, "HSE06": 5.6}, "lattice_constants_A": {"r²SCAN+rVV10": [5.149, 5.077, 5.075], "r²SCAN": [5.174, 5.091, 5.089], "PBEsol": [5.131, 5.065, 5.063], "LDA": [5.068, 5.024, 5.021], "HSE06": [5.154, 5.079, 5.077]}, "share_of_Hf_and_Zr_with_eight_bonds_of_those_that_vacancies_allow": {"r²SCAN+rVV10": 1.0, "r²SCAN": 1.0, "PBEsol": 1.0, "LDA": 1.0, "HSE06": 0.9}, "what_explains_them_in_r²SCAN+rVV10": {"volume_per_cation_site_A3": 33.17, "density_g_per_cm3": 5.829, "by_element": {"Sc": {"coordination": 6.3, "bond_A": 2.153, "bader_charge_e": 2.12, "mean_born_charge_e": 3.96, "shift_against_O_pm_per_MV_per_cm": 1.48}, "Zr": {"coordination": 6.9, "bond_A": 2.159, "bader_charge_e": 2.69, "mean_born_charge_e": 5.4, "shift_against_O_pm_per_MV_per_cm": 1.62}, "O": {"coordination": 3.5, "bond_A": 2.159, "bader_charge_e": -1.35, "mean_born_charge_e": -2.7}}, "largest_shear_stress_that_the_held_shape_leaves_GPa": 0.4, "anions'_mean_tetragonal_shift_along_a_b_c_A": [0.21, 0.0, 0.0], "vacancies'_and_guest_anions'_sites": [{"what": "anion vacancy", "bonded_sites": ["Sc", "Zr", "Zr", "Zr"], "nearest_dopant_A": 2.1, "nearest_vacancy_A": 5.7}, {"what": "anion vacancy", "bonded_sites": ["Sc", "Sc", "Zr", "Zr"], "nearest_dopant_A": 2.1, "nearest_vacancy_A": 5.7}], "effective_polar_frequency_per_cm": 235, "ions'_part_of_the_permittivity_33": {"linear": 41.0, "between fields of ±1 MV/cm": 41.0}}}, "monoclinic (P2₁/c)": {"mean_static_permittivity": {"r²SCAN+rVV10": 18.9, "r²SCAN": 19.4, "PBEsol": 19.9, "LDA": 18.7, "HSE06": 18.7}, "static_permittivity's_principal_values": {"r²SCAN+rVV10": [16.2, 19.8, 20.8], "r²SCAN": [16.6, 20.3, 21.2], "PBEsol": [17.0, 20.8, 21.9], "LDA": [16.0, 19.5, 20.6], "HSE06": [16.2, 19.5, 20.3]}, "mean_optical_permittivity": {"r²SCAN+rVV10": 4.76, "r²SCAN": 4.73, "PBEsol": 5.17, "LDA": 5.17, "HSE06": 4.4}, "Hill_bulk_and_shear_moduli_GPa": {"r²SCAN+rVV10": [181, 86]}, "gap_eV": {"r²SCAN+rVV10": 3.83, "r²SCAN": 3.88, "PBEsol": 3.43, "LDA": 3.39, "HSE06": 5.01}, "lattice_constants_A": {"r²SCAN+rVV10": [5.301, 5.152, 5.196], "r²SCAN": [5.323, 5.168, 5.201], "PBEsol": [5.292, 5.144, 5.185], "LDA": [5.241, 5.102, 5.152], "HSE06": [5.313, 5.163, 5.178]}, "what_explains_them_in_r²SCAN+rVV10": {"angles_deg": [90.0, 90.0, 99.3], "volume_per_cation_site_A3": 35.01, "density_g_per_cm3": 5.523, "by_element": {"Sc": {"coordination": 6.2, "bond_A": 2.125, "bader_charge_e": 2.11, "mean_born_charge_e": 3.91, "shift_against_O_pm_per_MV_per_cm": 0.55}, "Zr": {"coordination": 6.5, "bond_A": 2.134, "bader_charge_e": 2.68, "mean_born_charge_e": 5.23, "shift_against_O_pm_per_MV_per_cm": 0.56}, "O": {"coordination": 3.4, "bond_A": 2.135, "bader_charge_e": -1.34, "mean_born_charge_e": -2.61}}, "largest_shear_stress_that_the_held_shape_leaves_GPa": 1.1, "vacancies'_and_guest_anions'_sites": [{"what": "anion vacancy", "bonded_sites": ["Sc", "Zr", "Zr"], "nearest_dopant_A": 2.0, "nearest_vacancy_A": 3.9}, {"what": "anion vacancy", "bonded_sites": ["Sc", "Zr", "Zr"], "nearest_dopant_A": 2.1, "nearest_vacancy_A": 3.9}], "effective_polar_frequency_per_cm": 350, "ions'_part_of_the_permittivity_33": {"linear": 14.9, "between fields of ±1 MV/cm": 14.9}}}}, "changes": {"from": "ZrO2, stress-free", "the polar phase's mean static permittivity": {"r²SCAN+rVV10": 7.4, "r²SCAN": 4.4, "PBEsol": 6.8, "LDA": 14.3, "HSE06": 3.8, "methods_agree_on_the_sign": "yes"}, "the polar phase's e33, in C/m²": {"r²SCAN+rVV10": 1.63, "r²SCAN": 1.08, "PBEsol": 1.37, "LDA": 2.26, "HSE06": 1.11, "methods_agree_on_the_sign": "yes"}, "the polar phase's d33 with its plane clamped, in pm/V": {"r²SCAN+rVV10": 4.73, "r²SCAN": 3.02, "PBEsol": 4.13, "LDA": 6.12, "HSE06": 2.95, "methods_agree_on_the_sign": "yes"}, "the tetragonal phase's mean static permittivity": {"r²SCAN+rVV10": -10.3, "r²SCAN": -15.2, "PBEsol": -10.3, "LDA": -5.2, "HSE06": -17.0, "methods_agree_on_the_sign": "yes"}, "the monoclinic phase's mean static permittivity": {"r²SCAN+rVV10": -0.9, "r²SCAN": -0.7, "PBEsol": -0.7, "LDA": -0.8, "HSE06": -0.5, "methods_agree_on_the_sign": "yes"}}, "r²SCAN+rVV10_structure_of_the_polar_phase": {"cell_A": [[10.463, 0.0, 0.0], [0.0, 10.128, 0.0], [0.0, 0.0, 10.204]], "fractional_positions": {"Sc": "0.9808 0.9955 0.0009; 0.7728 0.4813 0.7305; 0.4879 0.4889 0.5039; 0.5116 0.2700 0.2696", "Zr": "0.9840 0.9908 0.5063; 0.0117 0.7586 0.7554; 0.0160 0.7622 0.2542; 0.9853 0.4993 0.9980; 0.9886 0.4952 0.4963; 0.0160 0.2591 0.7533; 0.0153 0.2550 0.2488; 0.7564 0.9895 0.7524; 0.7650 0.9952 0.2577; 0.7431 0.7649 0.0148; 0.7346 0.7552 0.5009; 0.7629 0.4886 0.2510; 0.7569 0.2601 0.9906; 0.7369 0.2572 0.4987; 0.4838 0.9749 0.9741; 0.4862 0.9998 0.4940; 0.4894 0.7470 0.7253; 0.5114 0.7547 0.2494; 0.4896 0.4836 0.0081; 0.5141 0.2609 0.7521; 0.2547 0.9981 0.7458; 0.2703 0.9968 0.2455; 0.2320 0.7577 0.0036; 0.2343 0.7593 0.4990; 0.2691 0.4900 0.7562; 0.2677 0.4911 0.2540; 0.2357 0.2583 0.0081; 0.2360 0.2611 0.5012", "O": "0.8556 0.8674 0.8800; 0.8798 0.8567 0.6317; 0.8665 0.8580 0.3808; 0.8816 0.8584 0.1310; 0.9016 0.6114 0.8335; 0.8267 0.5928 0.5685; 0.9306 0.5921 0.3205; 0.8150 0.5907 0.0755; 0.8720 0.3642 0.8688; 0.8901 0.3574 0.6203; 0.8652 0.3554 0.3704; 0.8931 0.3634 0.1203; 0.9089 0.1108 0.8380; 0.8187 0.0930 0.5870; 0.9286 0.0962 0.3378; 0.8196 0.1056 0.0963; 0.6097 0.8360 0.8675; 0.6286 0.8885 0.6230; 0.6127 0.8882 0.3724; 0.6331 0.9087 0.1156; 0.5903 0.6389 0.5978; 0.6827 0.6591 0.3234; 0.5776 0.6485 0.0798; 0.6226 0.3900 0.8749; 0.6389 0.3780 0.6276; 0.6196 0.3995 0.3789; 0.6378 0.3593 0.1240; 0.6490 0.1193 0.8817; 0.5752 0.1481 0.5915; 0.6717 0.1515 0.3353; 0.3548 0.8573 0.8663; 0.3790 0.8661 0.6138; 0.3623 0.8590 0.3665; 0.3882 0.8529 0.1138; 0.4397 0.5896 0.8372; 0.3354 0.6131 0.6002; 0.4293 0.5989 0.3344; 0.3215 0.5927 0.0794; 0.3688 0.3533 0.8813; 0.3852 0.3580 0.6321; 0.3653 0.3630 0.3835; 0.3872 0.3562 0.1329; 0.4256 0.0858 0.8117; 0.3173 0.0958 0.5706; 0.4306 0.0969 0.3255; 0.3489 0.0977 0.0691; 0.1074 0.8944 0.8748; 0.1311 0.8907 0.6245; 0.1150 0.8958 0.3771; 0.1393 0.8914 0.1278; 0.1727 0.6511 0.8320; 0.0727 0.6567 0.5793; 0.1779 0.6541 0.3312; 0.0663 0.6610 0.0776; 0.1173 0.3943 0.8767; 0.1391 0.3971 0.6256; 0.1147 0.3898 0.3738; 0.1377 0.3956 0.1258; 0.1778 0.1587 0.8305; 0.0712 0.1543 0.5833; 0.1828 0.1585 0.3232; 0.0789 0.1527 0.0798"}}, "notes_on_the_results": {"doubts": ["In r²SCAN+rVV10, r²SCAN, LDA and HSE06 the polar cell lies 25 to 38% of the way from the pure phase to the tetragonal phase, so its piezoelectric constants can be far from an undistorted one's.", "The methods disagree widely on the polar phase's e33, in C/m²: from -0.4 to 0.48."]}, "run_times": ["one phase's search with PET-MAD, and its r²SCAN+rVV10 relaxations in our DFT code, 3 runs (94 atoms): 1,058 to 1,535 s each on 4 vCPUs (AMD EPYC).", "one phase's search with PET-MAD, and its r²SCAN+rVV10 relaxations in our DFT code, 3 runs (94 atoms): 1,934 to 2,224 s each on 8 vCPUs (AMD EPYC).", "r²SCAN+rVV10 relaxations and responses to fields and strains, for 3 phases, in our DFT code (94 atoms): 2,354 s on 16 vCPUs (AMD EPYC).", "the phases relaxed again in r²SCAN, in our DFT code, with steps from PET-MAD (94 atoms): 104 s on 8 vCPUs (AMD EPYC).", "r²SCAN relaxations and responses to fields and strains, for 3 phases, in our DFT code (94 atoms): 935 s on 16 vCPUs (AMD EPYC).", "the phases relaxed again in PBEsol, in our DFT code, with steps from PET-MAD (94 atoms): 78 s on 8 vCPUs (AMD EPYC).", "PBEsol relaxations and responses to fields and strains, for 3 phases, in our DFT code (94 atoms): 855 s on 16 vCPUs (AMD EPYC).", "the phases relaxed again in LDA, in our DFT code, with steps from PET-MAD (94 atoms): 151 s on 8 vCPUs (AMD EPYC).", "LDA relaxations and responses to fields and strains, for 3 phases, in our DFT code (94 atoms): 928 s on 16 vCPUs (AMD EPYC).", "HSE06 relaxations and responses to fields and strains, for 3 phases, in our DFT code (94 atoms): 332 s on one H200."]}